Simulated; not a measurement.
{"formula": "TaNiRhIr", "space_group": "Pmmm", "property": "magnetic ground state among collinear orders", "method": {"name": "r²SCAN", "program": "dft", "known_error": "On metals of V to Ni other than oxides and halides in our tests, it told rightly whether a magnet has a net moment or is an antiferromagnet in 82 of 96, made strong magnets' net moments 14% too large on average, and gave moments to 13 of 22 that have no magnetic order. Its competing phases and elements may have used any of our builds. Put on one zero, their energies agreed within 0.13 meV per atom in nine of ten, but about one magnetic run in fifty ended in another state."}, "notes": ["The moments are spins alone, and a site's is that within a sphere whose radius is about 0.4 of its atom's shortest bond.", "The values with spin–orbit coupling rest on a further run, with no atom moved and the spins started along c. All the others leave it out.", "Moments that are too large can reverse the polarisation's sign, as they do in iron.", "This is the lowest state found from 15 collinear starts. The list's distances and energies, per Ni, are from rougher runs with fewer k-points, on the structure relaxed from parallel spins.", "In our tests r²SCAN made most magnetic metals' net moments too large, a few by over half. A weak moment can be several times too large, and even a large one may not be real."], "caution": "Some of these results are doubtful; see the notes after them.", "structure": {"cell": {"a": 3.692, "b": 3.882, "c": 3.876}, "sites": [["Ta", "1a", 0, 0, 0], ["Ni", "1g", 0, 0.5, 0.5], ["Rh", "1f", 0.5, 0.5, 0], ["Ir", "1d", 0.5, 0, 0.5]], "relaxed_in": "r²SCAN", "starting_structure": "a calculated one from the Alexandria database"}, "values": {"magnetic_order": "ferromagnetic", "kind_of_order_is_decided_in_this_method": true, "net_moment_μB_per_formula_unit": 0.68, "magnetisation_T": 0.14, "site_moments_μB": {"Ta": -0.07, "Ni": 0.48, "Rh": 0.22, "Ir": 0.16}, "spin_polarisation_at_fermi_level_percent": -43, "with_spin_orbit": {"sizes_of_spin_moments_μB": {"Ni": 0.47, "Rh": 0.22, "Ir": 0.16}, "net_spin_moment_μB_per_formula_unit": 0.68}, "without_it_on_the_same_k_points": {"sizes_of_spin_moments_μB": {"Ni": 0.48, "Rh": 0.22, "Ir": 0.16}, "net_spin_moment_μB_per_formula_unit": 0.69}, "list_of_orders": [{"order": "parallel spins", "energy_meV_per_magnetic_atom": 0}, {"order": "spins opposed in all of the Ni–Ni pairs at 3.69 Å (0.2 μB on Ni, no moment on Rh and no moment on Ir)", "energy_meV_per_magnetic_atom": 31}, {"order": "no moments", "energy_meV_per_magnetic_atom": 32}]}, "ground_state": {"method": "r²SCAN", "program": "dft", "energy_above_hull_meV_per_atom": 17}, "notes_on_the_results": {"notes": ["By their coarse meshes of k-points, the list's energies can be several meV off.", "The polarisation is averaged over about 0.1 eV, and is negative since it favours the minority spin."]}}